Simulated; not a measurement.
{"formula": "Ba2LaZn2TaO8", "space_group": "P4/mmm", "property": "relaxed structure and formation energy", "method": {"name": "r²SCAN", "program": "dft", "known_error": "On oxides and halides in our tests, it missed measured formation enthalpies by 0.07 eV per atom and volumes by 1% on average. Its competing phases and elements may have used any of our builds. Put on one zero, their energies agreed within 0.13 meV per atom in nine of ten, but about one magnetic run in fifty ended in another state."}, "notes": ["A learned potential took the relaxation's first steps, and DFT finished it. No distortion of lower symmetry was looked for, except any that an order of spins or orbitals brings, so the crystal may be unstable against one.", "The values with spin–orbit coupling rest on a further run, with no atom moved. All the others leave it out.", "The hull is built from a list of measured and predicted phases of these elements, in the same method. Most of those were relaxed by a learned potential and then loosely by DFT, which in a few left the potential's cell as it was.", "In our tests the cohesive energies of 22 transition metals missed by 0.4 eV per atom on average, and a compound carries its elements' errors in proportion.", "A label such as O1 counts that element's sites, in the structure's order.", "Our list of phases has no other structure of this formula, so none was compared.", "The gap of an oxide of Zn, Cd, In or tetravalent Sn in r²SCAN is often half the real one."], "caution": "Some of these results are doubtful; see the notes after them.", "values": {"formation_energy_eV_per_atom": -2.855, "energy_above_hull_meV_per_atom": 30, "cohesive_energy_eV_per_atom": 5.83, "band_gap_eV": 0.27, "gap_is_direct": false, "least_direct_gap_eV": 1.97, "density_g_per_cm3": 7.35, "volume_Å3_per_atom": 13.77, "magnetic_order": "none", "formation_energy_with_spin_orbit_eV_per_atom": -2.854, "band_gap_with_spin_orbit_eV": 0.26, "least_direct_gap_with_spin_orbit_eV": 1.91, "dimensions_of_bonding": 3, "is_polar": false, "nearest_neighbours_Å": {"Ta–O": 1.95, "Zn–O": 2.04, "La–O": 2.55, "Ba–O": 2.86}, "neighbours": {"Ba": "12 O (4 at 2.86, 4 at 2.88 and 4 at 3.08 Å) [BaO₁₂ cuboctahedron]", "La": "8 O at 2.55 Å [LaO₈ cube]", "Zn": "5 O (4 at 2.04 and 1 at 2.10 Å) [ZnO₅ square pyramid]", "Ta": "6 O (2 at 1.95 and 4 at 2.02 Å) [TaO₆ octahedron]", "O1": "2 Ta at 2.02 Å (180° apart) and 4 Ba at 3.08 Å", "O2": "1 Ta at 1.95 Å, 1 Zn at 2.10 Å (Ta–O–Zn 180°) and 4 Ba at 2.88 Å", "O3": "2 Zn at 2.04 Å (162° apart), 2 La at 2.55 Å and 2 Ba at 2.86 Å"}, "shortest_distances_of_other_pairs_Å": {"Ba–Zn": 3.33, "La–Zn": 3.41, "Ba–La": 3.59, "Ba–Ta": 3.68, "Zn–Zn": 3.74}, "lowest_mixture_of_other_formulas": [{"formula": "Ba3ZnTa2O9", "space_group": "P-3m1", "share_of_atoms": 0.536, "formation_energy_eV_per_atom": -3.108, "structure_is_from": "the Materials Project"}, {"formula": "BaLa2ZnO5", "space_group": "I4/mcm", "share_of_atoms": 0.321, "formation_energy_eV_per_atom": -3.07, "structure_is_from": "the Materials Project"}, {"formula": "ZnO", "space_group": "P6_3mc", "share_of_atoms": 0.143, "formation_energy_eV_per_atom": -1.636, "structure_is_from": "the Materials Project"}], "energy_above_that_mixture_meV_per_atom": 30}, "structure": {"cell": {"a": 4.037, "c": 11.829}, "sites": [["Ba", "2g", 0, 0, 0.3032], ["La", "1a", 0, 0, 0], ["Zn", "2h", 0.5, 0.5, 0.1579], ["Ta", "1d", 0.5, 0.5, 0.5], ["O", "2e", 0, 0.5, 0.5], ["O", "2h", 0.5, 0.5, 0.3351], ["O", "4i", 0, 0.5, 0.1316]], "relaxed_in": "r²SCAN", "before_relaxation": {"source": "a calculated one from the Open Quantum Materials Database", "space_group": "P4/mmm", "cell": {"a": 4.036, "c": 11.837}, "sites": [["Ba", "2g", 0, 0, 0.3028], ["La", "1a", 0, 0, 0], ["Zn", "2h", 0.5, 0.5, 0.1558], ["Ta", "1d", 0.5, 0.5, 0.5], ["O", "2e", 0, 0.5, 0.5], ["O", "2h", 0.5, 0.5, 0.3341], ["O", "4i", 0, 0.5, 0.1298]]}}, "notes_on_the_results": {"notes": ["With a gap as narrow as this crystal's, r²SCAN can put the wrong valley lowest, as it does in Ge.", "Through its 12 O, Ba shares faces with 5 Ba, 1 La, 4 Zn and 4 Ta, and corners with 8 Ba and 4 La. Through its 8 O, La shares faces with 2 Ba, edges with 4 La and 8 Zn, and corners with 8 Ba. Through its 5 O, Zn shares faces with 4 Ba, edges with 4 La, and corners with 4 Zn (Zn–O–Zn 162°) and 1 Ta. Through its 6 O, Ta shares faces with 8 Ba, and corners with 2 Zn and 4 Ta (Ta–O–Ta 180°).", "The formation energy is relative to bcc Ba, double hcp La, hcp Zn, bcc Ta and O₂ molecules.", "No moments survive from a start with parallel spins.", "The band gap is indirect, from A to Z. The least direct gap lies at Γ."]}, "run_times": {"relaxation_and_ground_state": ["The learned potential PET-MAD, first guess at the structure, which DFT may not use (14 atoms): 12 s on 4 vCPUs (AMD EPYC).", "r²SCAN single point, 6 runs (14 atoms): from 6 s (72 k-points, light settings) to 19 s (256 k-points) on 4 vCPUs (AMD EPYC), summing to 81 s.", "r²SCAN relaxation (14 atoms, 100 k-points, 6 steps): 22 s on 4 vCPUs (AMD EPYC).", "r²SCAN single point with band energies (14 atoms, 128 k-points, bands at 86 k-points): 11 s on 16 vCPUs (AMD EPYC).", "r²SCAN single point with band energies (14 atoms, 128 k-points, bands at 12 k-points): 17 s on 4 vCPUs (AMD EPYC).", "r²SCAN+SOC single point with band energies (14 atoms, 72 k-points, bands at 10 k-points): 12 s on 16 vCPUs (AMD EPYC).", "Together these used 15 vCPU-minutes."]}}